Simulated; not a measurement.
{"formula": "LiAgTcCl6", "space_group": "P-31c", "property": "Bader charges", "method": {"name": "r²SCAN, with Bader's analysis of the density", "program": "our DFT code", "known_error": "In our tests on over 100 crystals, our DFT code's and VASP's mean charges of an element differed by 0.01 e in the median, and by about 0.3 e at most, in perchlorates, where our DFT code's match a calculation with all the electrons."}, "notes": ["A Bader charge is not an oxidation state: in a salt it's usually smaller, and in an alloy it also counts how the atoms share the space.", "Our own script averages the atoms' charges, and gives any maximum of the density on a bond between two like atoms of a non-metal or metalloid to those atoms.", "The remaining notes are on the crystal's structure and ground state.", "r²SCAN can choose the wrong magnetic order, or give one to a crystal that really has none."], "caution": "The crystal's structure or ground state is in some doubt; see the notes after the results.", "values": {"mean_charges_e": {"Li": 0.91, "Ag": 0.7, "Tc": 1.71, "Cl": -0.55}, "mean_basin_volumes_Å3": {"Li": 3.6, "Ag": 19.4, "Tc": 12.5, "Cl": 27.6}}, "structure": {"cell": {"a": 6.296, "c": 11.722}, "sites": [["Li", "2c", "1/3", "2/3", 0.25], ["Ag", "2b", 0, 0, 0], ["Tc", "2d", "2/3", "1/3", 0.25], ["Cl", "12i", 0.0196, 0.3655, 0.6336]], "relaxed_in": "r²SCAN", "starting_structure": "a calculated one from the Alexandria database"}, "ground_state": {"method": "r²SCAN", "program": "our DFT code", "energy_above_hull_meV_per_atom": 2, "magnetic_order": "antiferromagnetic"}, "notes_on_the_results": {"notes": ["The remaining notes are on the crystal's structure and ground state.", "Without a U, the gap in r²SCAN of a compound with moments on an open d shell can be several times too narrow."]}, "run_times": {"this_property": ["Our DFT code, r²SCAN single point with Bader charges (36 atoms, 72 k-points, spin-polarised): 84 s on 16 vCPUs (Intel Xeon)."]}}